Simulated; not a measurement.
{"formula": "La4Pd2In5", "space_group": "P2/m", "property": "plasma frequency and Fermi velocity", "method": {"name": "r²SCAN", "program": "The DFT code and BoltzTraP2 26.3.1", "known_error": "In our tests on 28 metals, its plasma frequencies missed the measured ones by 13% in the median and were mostly too high, most of all in the magnets Fe and FeSn, at 1.7 and 2.6 times the measured."}, "notes": ["BoltzTraP2 interpolated the bands from 3750 irreducible k-points. The sums over the Fermi surface are at 300 K, without spin–orbit coupling. The plasma frequency is Drude's, unscreened. All electrons are taken to have one mean free path λ, which isn't calculated. Correlations that make electrons heavier are left out."], "structure": {"cell": {"a": 7.924, "b": 3.813, "c": 10.051, "beta": 94.54}, "sites": [["La", "2m", 0.2599, 0, 0.5549], ["La", "2m", 0.3314, 0, 0.1378], ["Pd", "2n", 0.4312, 0.5, 0.3622], ["In", "1b", 0, 0.5, 0], ["In", "2n", 0.0499, 0.5, 0.307], ["In", "2n", 0.3086, 0.5, 0.842]], "relaxed_in": "r²SCAN", "starting_structure": "a calculated one from the Alexandria database"}, "values": {"plasma_frequency_eV": 3.17, "rms_fermi_velocity_1e5_m_per_s": 4.04, "resistivity_times_mean_free_path_1e-16_ohm_m2": 21.3, "lowest_plasma_frequency_eV": 2.61, "highest_plasma_frequency_eV": 3.9, "resistivity_times_mean_free_path_along_best_axis_1e-16_ohm_m2": 15.7, "resistivity_times_mean_free_path_along_worst_axis_1e-16_ohm_m2": 29.0}, "ground_state": {"method": "r²SCAN", "program": "dft", "energy_above_hull_meV_per_atom": 91, "magnetic_order": "none"}, "notes_on_the_results": {"notes": ["The plasma frequency is 3.90 eV along b, 2.86 at 14° from [10−1] and 2.61 along [101], with a root mean square of 3.17. On their own k-mesh, these sums have 0.65 states per eV and atom at the Fermi level.", "The resistivity times λ is 15.7 × 10⁻¹⁶ Ω m² along b, 23.3 at 20° from a and 29.0 at 20° from the normal to the ab plane, with a harmonic mean of 21.3."]}, "run_times": {"this_property": ["r²SCAN single point with band energies, 11 runs (11 atoms, 144 k-points): from 14 s (bands at 74 k-points) to 77 s (bands at 1,395 k-points) on 16 vCPUs (AMD EPYC), summing to 7.6 min.", "BoltzTraP2, band interpolation and Boltzmann transport, 4 runs (11 atoms, 10 bands): from 3 s (74 irreducible k-points) to 10 s (1,395 irreducible k-points) on 4 vCPUs (Intel Xeon), summing to 20 s.", "BoltzTraP2, band interpolation and Boltzmann transport (11 atoms, 10 bands, 3,750 irreducible k-points): 31 s on 32 vCPUs (AMD EPYC).", "Together these used 2.3 vCPU-hours."]}}